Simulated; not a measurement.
{"formula": "CsNaLiBr3", "space_group": "Cmcm", "property": "electric field gradients and quadrupole couplings", "method": {"name": "r²SCAN+rVV10", "program": "dft", "known_error": "In our tests on 74 crystals, 83 quadrupole couplings of various elements lay typically 10% from the measured ones, and within 25% four times in five, though small ones can be far off."}, "notes": ["The gradients are for atoms at rest. Vzz is the tensor's principal value of largest size. A coupling is the size of eQVzz/h, for the isotope's tabulated quadrupole moment Q (Stone, IAEA, INDC(NDS)-0833, 2021). A site's number counts its element's sites in the structure's order.", "The remaining notes are on the crystal's structure and ground state.", "The gap of a halide in r²SCAN+rVV10 is typically 25 to 35% too narrow, by our tests."], "values": {"sites": {"Cs": {"Vzz_1e21_V_per_m2": 4.09, "asymmetry": 0.2, "isotope": "133Cs", "quadrupole_coupling_size_MHz": 0.339, "highest_NQR_line_MHz": 0.072}, "Na": {"Vzz_1e21_V_per_m2": -0.188, "asymmetry": 0.71, "isotope": "23Na", "quadrupole_coupling_size_MHz": 0.473, "highest_NQR_line_MHz": 0.256}, "Li": {"Vzz_1e21_V_per_m2": -0.059, "asymmetry": 0.21, "isotope": "7Li", "quadrupole_coupling_size_MHz": 0.057, "highest_NQR_line_MHz": 0.029}, "Br1": {"Vzz_1e21_V_per_m2": 4.7, "asymmetry": 0.27, "Vzz_axis": "along a", "isotope": "79Br", "quadrupole_coupling_size_MHz": 35.1, "highest_NQR_line_MHz": 17.8}, "Br2": {"Vzz_1e21_V_per_m2": 3.03, "asymmetry": 0.11, "Vzz_axis": "towards a neighbouring Li", "isotope": "79Br", "quadrupole_coupling_size_MHz": 22.6, "highest_NQR_line_MHz": 11.3}}}, "structure": {"cell": {"a": 4.378, "b": 15.259, "c": 10.993}, "sites": [["Cs", "4c", 0, 0.2603, 0.25], ["Na", "4a", 0, 0, 0], ["Li", "4c", 0, 0.5374, 0.25], ["Br", "4c", 0, 0.9493, 0.25], ["Br", "8f", 0, 0.3738, 0.56]], "relaxed_in": "r²SCAN+rVV10", "starting_structure": "a guess, made by putting other elements into another crystal's structure, and relaxing or resizing it with learned potentials"}, "ground_state": {"method": "r²SCAN+rVV10", "program": "dft", "energy_above_hull_meV_per_atom": 4, "magnetic_order": "none"}, "notes_on_the_results": {"notes": ["By Löwdin's projections, Br1's p orbital along the axis of Vzz holds 1.87 electrons, and the two across it 1.89 each on average; Br2's p orbital along the axis of Vzz holds 1.87 electrons, and the two across it 1.88 each on average. These counts move charge from anions to cations, so they compare only between sites with like neighbours, and to about 0.03 electron. In our tests an imbalance of under 0.2 electron followed the gradient poorly."]}, "run_times": {"this_property": ["r²SCAN+rVV10 single point with electric field gradients (12 atoms, 120 k-points): 26 s on 4 vCPUs (Intel Xeon).", "r²SCAN+rVV10 single point (12 atoms, 120 k-points): 33 s on 4 vCPUs (Intel Xeon).", "Together these used 3.9 vCPU-minutes."]}}